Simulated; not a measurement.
{"formula": "Sc2GeN", "space_group": "P6_3/mmc", "property": "relaxed structure and formation energy", "method": {"name": "r²SCAN", "program": "dft", "known_error": "On compounds other than oxides and halides in our tests, it missed measured formation enthalpies by 0.06 eV per atom and volumes by 1.6% on average. Its competing phases and elements may have used any of our builds. Put on one zero, their energies agreed within 0.13 meV per atom in nine of ten, but about one magnetic run in fifty ended in another state."}, "notes": ["A learned potential took the relaxation's first steps, and DFT finished it. No distortion of lower symmetry was looked for, except any that an order of spins or orbitals brings, so the crystal may be unstable against one.", "The hull is built from a list of measured and predicted phases of these elements, in the same method. Most of those were relaxed by a learned potential and then loosely by DFT, which in a few left the potential's cell as it was.", "In our tests the cohesive energies of 22 transition metals missed by 0.4 eV per atom on average, and a compound carries its elements' errors in proportion.", "The states at the Fermi level are averaged over about 0.1 eV.", "The formation energy is relative to hcp Sc (ferromagnetic in r²SCAN, unlike the real metal; the moments lower that metal by about 40 meV per Sc atom), diamond Ge and N₂ molecules.", "Our list of phases has no other structure of this formula, so none was compared."], "values": {"formation_energy_eV_per_atom": -1.437, "energy_above_hull_meV_per_atom": 100, "cohesive_energy_eV_per_atom": 5.62, "band_gap_eV": 0.0, "states_at_fermi_level_per_eV_per_atom": 0.27, "unenhanced_sommerfeld_coefficient_mJ_per_K2_per_mol_of_atoms": 0.63, "density_g_per_cm3": 4.78, "volume_Å3_per_atom": 15.34, "magnetic_order": "none", "dimensions_of_bonding": 3, "is_polar": false, "nearest_neighbours_Å": {"Sc–N": 2.23, "Sc–Ge": 2.86}, "neighbours": {"Sc": "3 N at 2.23 Å, 3 Ge at 2.86 Å and 9 Sc (3 at 3.07 and 6 at 3.24 Å)", "Ge": "6 Sc at 2.86 Å", "N": "6 Sc at 2.23 Å [NSc₆ octahedron, angles 87 to 93°]"}, "shortest_distances_of_other_pairs_Å": {"Ge–Ge": 3.24}, "lowest_mixture_of_other_formulas": [{"formula": "ScGe", "space_group": "Cmcm", "share_of_atoms": 0.5, "formation_energy_eV_per_atom": -0.895, "structure_is_from": "the Materials Project"}, {"formula": "ScN", "space_group": "Fm-3m", "share_of_atoms": 0.5, "formation_energy_eV_per_atom": -2.18, "structure_is_from": "the Materials Project"}], "energy_above_that_mixture_meV_per_atom": 100}, "structure": {"cell": {"a": 3.24, "c": 13.497}, "sites": [["Sc", "4f", "1/3", "2/3", 0.5901], ["Ge", "2c", "1/3", "2/3", 0.25], ["N", "2a", 0, 0, 0]], "relaxed_in": "r²SCAN", "before_relaxation": {"source": "a calculated one from the Alexandria database", "space_group": "P6_3/mmc", "cell": {"a": 3.242, "c": 13.679}, "sites": [["Sc", "4f", "1/3", "2/3", 0.589], ["Ge", "2c", "1/3", "2/3", 0.25], ["N", "2a", 0, 0, 0]]}}, "notes_on_the_results": {"notes": ["Through its 3 N, Sc shares edges with 3 Sc, and corners with 9 Sc (Sc–N–Sc 93 to 180°). That count leaves out Ge.", "No lower state came from starting with parallel spins."]}, "run_times": {"relaxation_and_ground_state": ["The learned potential PET-MAD, first guess at the structure, which DFT may not use (8 atoms): 12 s on 4 vCPUs (Intel Xeon).", "r²SCAN single point, 5 runs (8 atoms): from 5 s to 19 s (both of those: 363 k-points, spin-polarised, light settings) on 4 vCPUs, summing to 50 s.", "r²SCAN relaxation, 2 runs (8 atoms): 11 s (900 k-points, 4 steps) and 20 s (432 k-points, 6 steps) on 4 vCPUs (Intel Xeon).", "r²SCAN single point with band energies (8 atoms, 432 k-points, bands at 150 k-points): 7 s on 4 vCPUs (AMD EPYC 9R45).", "Together these used 6.7 vCPU-minutes."]}}